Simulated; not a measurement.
{"formula": "Tb2Mn3Si5", "space_group": "P4/mnc", "property": "electric field gradients and quadrupole couplings", "method": {"name": "r²SCAN", "program": "our DFT code", "known_error": "In our tests on 74 crystals, none a known magnet or with a U, 83 quadrupole couplings lay typically 10% from the measured ones, but small ones can be far off, and in four salts with nearly degenerate d orbitals Fe's Mössbauer splittings were mostly 1.6 to 3 times too large."}, "notes": ["The gradients are for atoms at rest. Vzz is the tensor's principal value of largest size. A coupling is the size of eQVzz/h, for the isotope's tabulated quadrupole moment Q (Stone, IAEA, INDC(NDS)-0833, 2021). A site's number counts its element's sites in the structure's order.", "In our tests on five metals of lanthanides with 4f in the core, each relaxed in both codes, our DFT code's and VASP's gradients at atoms other than the lanthanide and Pt differed by up to a quarter, and small ones and their asymmetries by more.", "Any hyperfine field from the 4f moments of Tb is left out.", "The remaining notes are on the crystal's structure and ground state.", "Tb is calculated as trivalent, with its 4f electrons held in the core, so their moment and levels are left out. Its PAW file is pslibrary's, regenerated with an added f projector that was set by agreement with VASP.", "A non-collinear magnetic order, of which none was calculated, may be lower.", "r²SCAN can give a metal moments that are too large, or that the real one lacks, and can choose the wrong order."], "caution": "Some of these results are doubtful; see the notes after them.", "values": {"sites": {"Tb": {"Vzz_1e21_V_per_m2": null}, "Mn1": {"Vzz_1e21_V_per_m2": -2.12, "asymmetry": 0.62, "Vzz_axis": "at right angles to c", "isotope": "55Mn", "quadrupole_coupling_size_MHz": 16.9, "highest_NQR_line_MHz": 4.77}, "Mn2": {"Vzz_1e21_V_per_m2": -3.11, "asymmetry": 0.65, "Vzz_axis": "at right angles to c (towards a neighbouring Si)", "isotope": "55Mn", "quadrupole_coupling_size_MHz": 24.9, "highest_NQR_line_MHz": 6.97}, "Si1": {"Vzz_1e21_V_per_m2": 3.32, "asymmetry": 0.0}, "Si2": {"Vzz_1e21_V_per_m2": 3.36, "asymmetry": 0.32}, "Si3": {"Vzz_1e21_V_per_m2": -4.42, "asymmetry": 0.26}}}, "structure": {"cell": {"a": 10.639, "c": 5.511}, "sites": [["Tb", "8h", 0.0743, 0.2402, 0], ["Mn", "4d", 0, 0.5, 0.25], ["Mn", "8h", 0.3611, 0.6178, 0], ["Si", "4e", 0, 0, 0.228], ["Si", "8g", 0.1751, 0.6751, 0.25], ["Si", "8h", 0.1821, 0.4802, 0]], "relaxed_in": "r²SCAN", "starting_structure": "a calculated one from the Materials Project"}, "ground_state": {"method": "r²SCAN", "program": "our DFT code", "energy_above_hull_meV_per_atom": 2, "magnetic_order_without_4f_moments": "ferrimagnetic", "kind_of_order_is_decided_in_this_method": false}, "notes_on_the_results": {"notes": ["In 10²¹ V/m², Vzz comes out as +11.4 (asymmetry 0.64) at Tb. That isn't given as a value, since the 4f electrons are frozen as a round shell, which leaves out their own gradient.", "By Löwdin's projections, Mn1's d orbitals hold 5.98 electrons, and dxy + dx²−y² − (dxz + dyz)/2 − dz² is −0.09, with z along the axis of Vzz; Mn2's d orbitals hold 5.91 electrons, and dxy + dx²−y² − (dxz + dyz)/2 − dz² is −0.10, with z along the axis of Vzz. These counts move charge from anions to cations, so they compare only between sites with like neighbours, and to about 0.03 electron. A positive imbalance makes Vzz more positive, but uneven p orbitals, which aren't counted, often outweigh it.", "At Si1, Si2 and Si3, a coarser mesh of k-points may change the gradient by up to a quarter, or by 0.04 × 10²¹ V/m² where it is small.", "The gradients are those of the magnetic state, whose order, uneven filling of the orbitals or slight distortion can give a site a gradient or an asymmetry that the structure's symmetry forbids. Where it makes a site's atoms differ, the largest is given. Vzz runs from −3.11 to −2.73 at Mn2, from +9.6 to +11.4 at Tb, from +2.55 to +3.32 at Si1 and from −4.42 to −3.76 at Si3. An NQR line leaves out the hyperfine field of that order, which would split it.", "The remaining notes are on the crystal's structure and ground state.", "Learned potentials relaxed some other structures of this formula and put them higher, and DFT didn't calculate them, so one may still be lower.", "The magnetic order is undecided, since the lowest states are too close to rank with confidence.", "In its magnetic order, a distortion shifts atoms by up to 0.07 Å, which is averaged out in the structure that is given."]}, "run_times": {"this_property": ["Our DFT code, r²SCAN single point with electric field gradients, 2 runs (40 atoms, spin-polarised): 83 s (80 k-points) and 2.7 min (160 k-points) on 16 vCPUs (AMD EPYC).", "Our DFT code, r²SCAN single point (40 atoms, 192 k-points, spin-polarised): 3.2 min on 16 vCPUs (AMD EPYC).", "Together these used 1.9 vCPU-hours."]}}